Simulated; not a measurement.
{"formula": "ZrVO4", "space_group": "P2_1/c", "property": "band gap and magnetic moments under pressure", "method": {"name": "r²SCAN+U (U = 1 eV on V), from cells of slightly less and more volume with the shape and atoms relaxed, at 0 K", "program": "dft", "known_error": "In our tests of r²SCAN on nine mostly stiff crystals without moments, the gap's dE/d ln V was on average 1.0 eV from the measured one and its dE/dP 7 meV per GPa, though a soft crystal's error per GPa can be many times that, and those tests say nothing of a magnet's slopes."}, "notes": ["The remaining notes are on the crystal's structure and ground state.", "r²SCAN+U can choose the wrong magnetic order, or give one to a crystal that really has none.", "A U can give moments to a compound with one d electron that really has none, as it does the metal SrVO₃, and VO₂, whose ions really pair."], "values": {"gap_slope_with_pressure_meV_per_GPa": -6.7, "gap_slope_with_log_volume_eV": 1.49, "least_direct_gap_slope_with_log_volume_eV": 1.1, "log_moment_slope_with_log_volume": 0.66, "hydrostatic_bulk_modulus_GPa": 222}, "structure": {"cell": {"a": 5.568, "b": 4.684, "c": 5.591, "beta": 111.69}, "sites": [["Zr", "2a", 0, 0, 0], ["V", "2d", 0.5, 0, 0.5], ["O", "4e", 0.1617, 0.1743, 0.3641], ["O", "4e", 0.3677, 0.7141, 0.66]], "relaxed_in": "r²SCAN+U (U = 1 eV on V)", "starting_structure": "a calculated one from the Alexandria database"}, "ground_state": {"method": "r²SCAN+U", "program": "dft", "energy_above_hull_meV_per_atom": 92, "band_gap_eV": 0.84, "magnetic_order": "antiferromagnetic"}, "notes_on_the_results": {"notes": ["With 2% less and more volume (steps of 0.02 in ln V), and the shape and atoms relaxed, in the same magnetic order, the pressure changes by +4.59 and −4.29 GPa, which is a bulk modulus of 222 GPa. Each 1% of volume changes a by 0.39%, b by 0.29% and c by 0.40%, and the angles too.", "The r²SCAN+U gap changes by −26 meV when squeezed and by +33 meV when stretched, so dE/d ln V is 1.49 eV and dE/dP is −6.7 meV per GPa.", "The least direct gap changes by −19 meV when squeezed and by +25 meV when stretched, so its dE/d ln V is 1.10 eV and its dE/dP is −5.0 meV per GPa.", "The integral of the spin density's size, which is 0.20 μB per atom, changes by −1.26% when squeezed and by +1.39% when stretched, so d ln m/d ln V is 0.66.", "The remaining notes are on the crystal's structure and ground state.", "Another structure of this formula, one from Alexandria in space group P2/c, lies 86 meV per atom below the crystal."]}, "run_times": {"this_property": ["r²SCAN+U relaxation in a fixed cell, 7 runs (24 atoms, 144 k-points, spin-polarised): from 31 s (2 steps) to 86 s (4 steps) on 16 vCPUs (AMD EPYC), summing to 6.6 min.", "r²SCAN+U single point with band energies, 3 runs (24 atoms, 144 k-points, spin-polarised): from 24 s (bands at 27 k-points) to 32 s (bands at 41 k-points) on 16 vCPUs (AMD EPYC), summing to 82 s.", "Together these used 2.1 vCPU-hours."]}}